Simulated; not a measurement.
{"formula": "Sc3VRu4", "space_group": "P4/mmm", "property": "Mössbauer parameters", "of": {"nucleus": "99Ru"}, "method": {"name": "r²SCAN", "program": "dft", "known_error": "In our tests its isomer shifts missed 11 measured ones by 0.06 mm/s on average, of a range of 1.9."}, "notes": ["The parameters are for atoms at rest. Velocities are for the γ ray of 89.4 keV. The coupling is eQVzz, for the excited level's tabulated quadrupole moment Q of +231 mb (Stone, IAEA, INDC(NDS)-0833, 2021). A site's number counts its element's sites in the structure's order.", "The isomer shift is against Ru metal, from the density at the nucleus by a straight line that is fitted to the measured shifts of 11 sites. Four of those are complex ions, which we calculated in salts of our own choice. We haven't compared this nucleus's calculated couplings with measured ones."], "structure": {"cell": {"a": 3.121, "c": 12.727}, "sites": [["Sc", "1a", 0, 0, 0], ["Sc", "2g", 0, 0, 0.2515], ["V", "1b", 0, 0, 0.5], ["Ru", "2h", 0.5, 0.5, 0.1285], ["Ru", "2h", 0.5, 0.5, 0.3894]], "relaxed_in": "r²SCAN", "starting_structure": "a calculated one from the Alexandria database"}, "values": {"sites": {"Ru1": {"isomer_shift_mm_per_s": -0.07, "quadrupole_coupling_mm_per_s": 0.08, "Vzz_1e21_V_per_m2": 1.03, "asymmetry": 0, "Vzz_axis": "along c"}, "Ru2": {"isomer_shift_mm_per_s": -0.04, "quadrupole_coupling_mm_per_s": -0.24, "Vzz_1e21_V_per_m2": -3.08, "asymmetry": 0, "Vzz_axis": "along c (towards a neighbouring Ru)"}}, "mean_isomer_shift_mm_per_s": -0.06}, "ground_state": {"method": "r²SCAN", "program": "dft", "energy_above_hull_meV_per_atom": 9, "magnetic_order": "none"}, "notes_on_the_results": {"notes": ["At Ru1, a coarser mesh of k-points changes the quadrupole coupling by 0.01 mm/s.", "By Löwdin's projections, Ru1's d orbitals hold 7.62 electrons, and dxy + dx²−y² − (dxz + dyz)/2 − dz² is +0.03, with z along the axis of Vzz; Ru2's d orbitals hold 7.43 electrons, and dxy + dx²−y² − (dxz + dyz)/2 − dz² is −0.06, with z along the axis of Vzz. These counts move charge from anions to cations, so they compare only between sites with like neighbours, and to about 0.03 electron. A positive imbalance makes Vzz more positive, but uneven p orbitals, which aren't counted, often outweigh it."]}, "run_times": {"this_property": ["r²SCAN single point with electric field gradients (8 atoms, 3,136 k-points): 24 s on 16 vCPUs (AMD EPYC).", "r²SCAN single point with electric field gradients (8 atoms, 1,536 k-points): 23 s on 4 vCPUs (AMD EPYC).", "r²SCAN single point (8 atoms, 726 k-points): 20 s on 4 vCPUs (AMD EPYC).", "Together these used 9.3 vCPU-minutes."]}}